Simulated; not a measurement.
{"formula": "ScRu2In", "space_group": "P4/mmm", "property": "relaxed structure and formation energy", "method": {"name": "r²SCAN", "program": "dft", "known_error": "On alloys and other crystals with few anions or none in our tests, it missed measured formation enthalpies by 0.05 eV per atom and volumes by 1.5% on average. Its competing phases and elements may have used any of our builds. Put on one zero, their energies agreed within 0.13 meV per atom in nine of ten, but about one magnetic run in fifty ended in another state."}, "notes": ["A learned potential took the relaxation's first steps, and DFT finished it. No distortion of lower symmetry was looked for, except any that an order of spins or orbitals brings, so the crystal may be unstable against one.", "The hull is built from a list of measured and predicted phases of these elements, in the same method. Most of those were relaxed by a learned potential and then loosely by DFT, which in a few left the potential's cell as it was.", "In our tests the cohesive energies of 22 transition metals missed by 0.4 eV per atom on average, and a compound carries its elements' errors in proportion.", "The states at the Fermi level are averaged over about 0.1 eV.", "The formation energy is relative to hcp Sc (ferromagnetic in r²SCAN, unlike the real metal; the moments lower that metal by about 40 meV per Sc atom), hcp Ru and tetragonal In.", "The calculation leaves out spin–orbit coupling, which is strong on Ru, and can change or remove the moments, and with them the order and any gap."], "caution": "Some of these results are doubtful; see the notes after them.", "values": {"formation_energy_eV_per_atom": -0.352, "energy_above_hull_meV_per_atom": 30, "cohesive_energy_eV_per_atom": 5.11, "band_gap_eV": 0.0, "states_at_fermi_level_per_eV_per_atom": 0.84, "unenhanced_sommerfeld_coefficient_mJ_per_K2_per_mol_of_atoms": 1.97, "density_g_per_cm3": 9.2, "volume_Å3_per_atom": 16.34, "magnetic_order": "ferromagnetic", "kind_of_order_is_decided_in_this_method": true, "net_moment_μB_per_formula_unit": 0.55, "dimensions_of_bonding": 3, "is_polar": false, "nearest_neighbours_Å": {"Ru–In": 2.77, "Sc–Ru": 2.77}, "neighbours": {"Sc": "8 Ru at 2.77 Å, 4 In at 3.16 Å and 2 Sc at 3.27 Å", "Ru": "4 Sc at 2.77 Å, 4 In at 2.77 Å and 4 Ru at 3.16 Å", "In": "8 Ru at 2.77 Å and 4 Sc at 3.16 Å"}, "shortest_distances_of_other_pairs_Å": {"In–In": 3.27}, "lowest_mixture_of_other_formulas": [{"formula": "ScRu2", "space_group": "P6_3/mmc", "share_of_atoms": 0.577, "formation_energy_eV_per_atom": -0.404, "structure_is_from": "the Materials Project"}, {"formula": "RuIn3", "space_group": "P4_2/mnm", "share_of_atoms": 0.308, "formation_energy_eV_per_atom": -0.243, "structure_is_from": "the Materials Project"}, {"formula": "Sc3Ru2In", "space_group": "P4/mmm", "share_of_atoms": 0.115, "formation_energy_eV_per_atom": -0.643, "structure_is_from": "OQMD"}], "energy_above_that_mixture_meV_per_atom": 30}, "structure": {"cell": {"a": 4.473, "c": 3.266}, "sites": [["Sc", "1a", 0, 0, 0], ["Ru", "2e", 0, 0.5, 0.5], ["In", "1c", 0.5, 0.5, 0]], "relaxed_in": "r²SCAN", "before_relaxation": {"source": "a calculated one from the Alexandria database", "space_group": "P4/mmm", "cell": {"a": 4.487, "c": 3.31}, "sites": [["Sc", "1a", 0, 0, 0], ["Ru", "2e", 0, 0.5, 0.5], ["In", "1c", 0.5, 0.5, 0]]}}, "notes_on_the_results": {"notes": ["Another structure of this formula, one built by analogy with a form of ScRu₂Ga, in space group Fm-3m, lies 47 meV per atom above the crystal.", "DFT often gives a metal weak moments that the real one lacks, so this one's may not be real."]}, "run_times": {"relaxation_and_ground_state": ["The learned potential PET-MAD, first guess at the structure, which DFT may not use (4 atoms): 14 s on 4 vCPUs (AMD EPYC).", "r²SCAN single point, 13 runs: from 5 s (4 atoms, 448 k-points, light settings) to 25 s (8 atoms, 224 k-points, spin-polarised, light settings) on 4 vCPUs (AMD EPYC), summing to 2.2 min.", "r²SCAN relaxation (4 atoms, 588 k-points, 5 steps): 10 s on 4 vCPUs (AMD EPYC).", "r²SCAN relaxation, 4 runs (4 atoms, 3,146 k-points): from 8 s (4 steps) to 17 s (spin-polarised, 4 steps) on 16 vCPUs (AMD EPYC), summing to 52 s.", "r²SCAN single point, 5 runs (spin-polarised, light settings): from 27 s (4 atoms, 448 k-points) to 69 s (8 atoms, 224 k-points) on 4 vCPUs (AMD EPYC), summing to 3.5 min.", "r²SCAN single point (16 atoms, 128 k-points, spin-polarised, light settings): 37 s on 16 vCPUs (AMD EPYC).", "r²SCAN single point with band energies (4 atoms, 3,146 k-points, bands at 312 k-points, spin-polarised): 11 s on 16 vCPUs (AMD EPYC).", "Together these used 51 vCPU-minutes."]}}